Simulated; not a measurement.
{"formula": "Ta5NbIr2", "space_group": "P-4m2", "property": "orbital make-up of the electronic states", "method": {"name": "r²SCAN, with Löwdin's projections of the states", "program": "our DFT code", "known_error": "In our tests on 61 crystals, our DFT code and VASP agreed within 0.05 eV on a centre and 1 point on a share nine times in ten, but another choice of orbitals often changes a share by 10 to 60% of itself, and typically moves a centre by 0.1 eV, or by 0.3 for an early metal's d and 0.7 for a metal's p."}, "notes": ["Our DFT code projects the states on free atoms' orbitals, made orthogonal by Löwdin's method, and our own script averages over energy, so counts and shares are approximate.", "A shell's centre is the mean energy of the middle 80% of its filled states, over all its element's atoms, and its marks are the means around their 10% and 90% points. Its count includes its share of the bonds, so a formally empty shell has one too.", "Energies are from the Fermi level, and states are counted down to −12 eV, or −17 for Ta 5d and Nb 4d. A shell may have gaps between its marks, so its centre is a mean and needn't be a level. Weight in a distant band can pull a mark far out, and the centre too.", "Densities of states are of both spins, and are converged to about 5%, except beside narrow peaks and in dips. Those at the Fermi level are averaged over about 0.1 eV, so beside a steep edge they take in its tail.", "The rest of the states lies in shells that aren't named, such as most elements' outer s, or in no orbital, as between the atoms. Most metals' empty p shells aren't projected on, so their neighbours' counts and shares take in part of that weight.", "These states are calculated without spin–orbit coupling, which would split Ir 5d and Ta 5d."], "structure": {"cell": {"a": 5.149, "c": 5.126}, "sites": [["Ta", "1a", 0, 0, 0], ["Ta", "4k", 0.2503, 0.5, 0.2497], ["Nb", "1d", 0, 0, 0.5], ["Ir", "2g", 0, 0.5, 0.7516]], "relaxed_in": "r²SCAN", "starting_structure": "a calculated one from the Open Quantum Materials Database"}, "values": {"filled_shells": {"Ta 5d": {"electrons_per_atom": 4.0, "centre_eV": -2.62, "lower_mark_eV": -5.2, "upper_mark_eV": -0.8}, "Nb 4d": {"electrons_per_atom": 4.3, "centre_eV": -2.6, "lower_mark_eV": -5.2, "upper_mark_eV": -0.8}, "Ir 5d": {"electrons_per_atom": 7.8, "centre_eV": -3.73, "lower_mark_eV": -5.1, "upper_mark_eV": -1.7}}, "states_at_the_fermi_level_per_eV_per_atom": 0.34, "mean_states_per_eV_per_atom_in_ranges_from_the_fermi_level": {"−1.5 to 0 eV": 0.73, "−0.3 to 0 eV": 0.34, "0 to 0.3 eV": 0.49, "0 to 1.5 eV": 0.86}, "shares_at_the_fermi_level_percent": {"Ta 5d": 57, "Ir 5d": 16, "Nb 4d": 15, "the rest": 12}, "states_at_the_fermi_level_per_eV_per_atom_of_its_element": {"Ta 5d": 0.3, "Nb 4d": 0.39, "Ir 5d": 0.22}}, "ground_state": {"method": "r²SCAN", "program": "our DFT code", "energy_above_hull_meV_per_atom": 0, "magnetic_order": "none"}, "notes_on_the_results": {"notes": ["Within 1.5 eV of the Fermi level the density of states, per eV and atom and averaged over about 0.1 eV, is highest (1.21) at +0.45 eV. Within 1.5 eV of the Fermi level it is lowest (0.34) at the Fermi level."]}, "run_times": {"this_property": ["Our DFT code, r²SCAN single point with density of states (8 atoms, 7×7×7 k-mesh, 13×13×13 k-mesh for the density of states): 25 s on 16 vCPUs (AMD EPYC)."]}}